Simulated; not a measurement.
{"formula": "ZnZrNb2O8", "space_group": "P2", "property": "point defect", "of": {"defect": "F on O's site", "site": ["O", "2e", 0.285, 0.8039, 0.8114]}, "method": {"name": "HSE06 supercell at one k-point, with the atoms held where r²SCAN left them after a search in PBEsol, and corrected for its size", "program": "VASP 6.6.1, with our DFT code for the band gap and the permittivities, and pydefect 0.10.1 for the correction"}, "notes": ["Only the nearest neighbours are listed, so longer bonds may be left out.", "In such a compound of Nb, HSE06's gap may be too wide as well as too narrow, and the levels' depths err with it.", "The remaining notes are on the crystal's structure and ground state.", "In a wide-gap oxide of Ti, V, Nb, Ta, Mo or W, the gap in r²SCAN is typically 0 to 15% below the measured edge of absorption, by our tests."], "structure": {"cell": {"a": 4.822, "b": 5.733, "c": 5.06, "beta": 91.12}, "sites": [["Zn", "1a", 0, 0, 0], ["Zr", "1b", 0, 0.3766, 0.5], ["Nb", "1c", 0.5, 0.5244, 0], ["Nb", "1d", 0.5, 0.8899, 0.5], ["O", "2e", 0.233, 0.0843, 0.3406], ["O", "2e", 0.2424, 0.3191, 0.838], ["O", "2e", 0.2771, 0.5901, 0.3168], ["O", "2e", 0.285, 0.8039, 0.8114]], "relaxed_in": "r²SCAN", "starting_structure": "a calculated one from the Materials Project"}, "values": {"host_band_gap_eV": 4.86, "stable_charges": [1, -1], "transition_levels": [{"charges": "+1/-1", "above_valence_band_eV": 4.13, "below_conduction_band_eV": 0.73}]}, "ground_state": {"method": "r²SCAN", "program": "our DFT code", "energy_above_hull_meV_per_atom": 17, "magnetic_order": "none"}, "notes_on_the_results": {"notes": ["Charges from +1 to −1 were calculated, in a supercell of 96 atoms whose images lie 11.2 Å apart. There, at one mean-value k-point, away from Γ, VASP relaxed 13 defect structures with PBEsol, and then, with r²SCAN, the best at each charge that the defect held. A relaxation stops, often at its first step in the second functional, once it is predicted to gain under 4 meV more in the first or 8 meV in the second, and that gain is counted. One that runs out of steps may have up to 50 meV left. The size correction (after Kumagai and Oba) uses a static permittivity of 22 to 45 by axis. Of three sites it is on the one that is lowest at a charge of +1, by 0.12 and 0.43 eV in PBEsol. Its other charges were started only there, and on another site its levels may differ. Of the four sites that O has, only three were calculated.", "VASP then ran HSE06 on three of the defect's structures and on the perfect cell, with the atoms held. Those are the states that were stable in r²SCAN or might become so, and the hybrid hasn't tested any other charge. The valence-band top is the perfect cell's highest level, moved by r²SCAN's step from its k-point to the true top, and the gap of 4.9 eV is HSE06's by our DFT code.", "As the Fermi level rises through the gap, the defect's charge goes from +1 to −1. (+1/−1) lies 4.13 eV above the valence-band top and 0.73 eV below the conduction-band bottom. It takes more than one electron at once (negative U), and there the charge 0 lies 0.11 eV higher.", "Counting from the valence-band top, the study from r²SCAN's energies, in the same gap, has (+1/0) at 4.15 eV; (0/−1) at 4.20 eV. That study's energy at a charge of 0 isn't plain r²SCAN's, whose self-interaction tends to spread a carrier. The trapped electron's energy is taken from its orbital, as calculated in the same structure without that carrier.", "At a charge of +1, it has 1 Zn at 2.16 Å, 2 Nb at 2.17 to 2.33 Å and 1 O at 2.57 Å, where O had 2 Nb at 1.97 to 2.12 Å, 1 Zn at 2.03 Å and 1 O at 2.54 Å. At a charge of −1, it has 1 Zn at 2.11 Å and 2 Nb at 2.25 to 2.28 Å, where O had 2 Nb at 1.97 to 2.12 Å and 1 Zn at 2.03 Å.", "With self-interaction taken out, the study in r²SCAN traps an electron 0.70 eV from the conduction-band bottom, at a charge of 0. Methods can differ by half an eV or more on such a carrier, even on one structure."], "on_the_method": {"known_error": "Twenty donors' levels were 0.13 eV from measured ones on average, but the eight deeper than 0.1 eV were 0.3 off and the worst 1.2."}}, "run_times": {"this_property": ["Our DFT code, r²SCAN single point (12 atoms, 72 k-points): 16 s on 4 vCPUs (Intel Xeon Platinum 8259CL).", "Our DFT code, HSE06 single point with band energies (12 atoms, 40 k-points, bands at 6 k-points): 50 s on 16 vCPUs (AMD EPYC).", "Our DFT code, r²SCAN single point with band energies (12 atoms, 144 k-points, bands at 4 k-points): 14 s on 4 vCPUs (AMD EPYC).", "Our DFT code, r²SCAN DFPT Γ-point phonons, permittivity and Born charges with their ground state (12 atoms, 72 k-points, further k-points of its own for the field's response): 29 s on 16 vCPUs (AMD EPYC).", "pydefect, finite-size charge corrections, 21 runs: 2 to 3 s each on 4 vCPUs (AMD EPYC), summing to 49 s.", "Its runs, timed or not, include those on the perfect crystal, and the semilocal search for the defect's structures."]}}